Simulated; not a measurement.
{"formula": "NaPb", "space_group": "I4_1/acd", "property": "elastic stiffness", "method": {"name": "r²SCAN, from the stresses under strains of about 1% with the atoms relaxed, at 0 K", "program": "our DFT code", "known_error": "In our tests of r²SCAN on semiconductors and insulators without moments, the bulk modulus was typically 6% from the measured one (167 crystals), and the shear modulus 4%, mostly too high (57)."}, "notes": ["The constants are the independent ones, in Voigt's notation, with x along a and y in the plane of a and b.", "The first three moduli are a polycrystal's, as Hill's means of Reuss's and Voigt's bounds, and they give the sound speeds and the Debye temperature. The hydrostatic bulk modulus is a single crystal's, in the limit of zero pressure. The minimum conductivity is Cahill's estimate of what vibrations alone would carry in the same solid fully disordered, at high temperature, and isn't the crystal's.", "An elastically stable crystal can still have unstable vibrations.", "The values leave out spin–orbit coupling.", "The remaining notes are on the crystal's structure and ground state.", "Without spin–orbit coupling, the gap in r²SCAN of a compound of Pb, Bi or Po can be far wider than the real one, as it is in PbTe and Bi₂Te₃."], "caution": "The crystal's structure or ground state is in some doubt; see the notes after the results.", "structure": {"origin_choice": 2, "cell": {"a": 10.589, "c": 17.844}, "sites": [["Na", "16e", 0.117, 0, 0.25], ["Na", "16f", 0.1283, 0.3783, 0.125], ["Pb", "32g", 0.0697, 0.1193, 0.4381]], "relaxed_in": "r²SCAN", "starting_structure": "a measured one from the Crystallography Open Database"}, "values": {"bulk_modulus_GPa": 17.9, "shear_modulus_GPa": 11.0, "young_modulus_GPa": 27.3, "poisson_ratio": 0.25, "elastically_stable": true, "elastic_constants_GPa": {"C11": 30.1, "C12": 9.8, "C13": 12.6, "C33": 31.4, "C44": 13.0, "C66": 10.7}, "density_g_per_cm3": 6.11, "hydrostatic_bulk_modulus_GPa": 17.8, "bulk_modulus_bounds_GPa": [17.8, 18.0], "shear_modulus_bounds_GPa": [10.8, 11.1], "universal_anisotropy_index": 0.14, "bulk_over_shear_modulus": 1.63, "young_moduli_along_x_y_z_GPa": [24.1, 24.1, 23.4], "linear_compressibilities_along_x_y_z_per_TPa": [20.1, 20.1, 15.7], "longitudinal_sound_speed_km_per_s": 2.31, "transverse_sound_speed_km_per_s": 1.34, "mean_sound_speed_km_per_s": 1.49, "debye_temperature_K": 140, "minimum_lattice_thermal_conductivity_W_per_m_K": 0.28}, "ground_state": {"method": "r²SCAN", "program": "our DFT code", "energy_above_hull_meV_per_atom": 0, "magnetic_order": "none"}, "notes_on_the_results": {"notes": ["The remaining notes are on the crystal's structure and ground state.", "Only estimates put some other structures of this formula higher, so one may still be lower. They rest partly on stored DFT results in ABINIT's r²SCAN and our DFT code's r²SCAN, shifted by a fit to the scale of our DFT code's r²SCAN, and partly on a structure that a learned potential relaxed, and DFT didn't.", "The ground state's band edges weren't searched for again with spin–orbit coupling, so its gap with that may be too wide."]}, "run_times": {"this_property": ["Our DFT code, r²SCAN relaxation in a fixed cell for the elastic constants, 5 runs (32 atoms, 75 k-points): from 33 s to 2.5 min (both of those: 4 steps) on 16 vCPUs, summing to 7.9 min.", "Our DFT code, r²SCAN single point for the elastic constants (32 atoms, 75 k-points): 21 s on 16 vCPUs (Intel Xeon).", "Together these used 2.2 vCPU-hours."]}}